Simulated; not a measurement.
{"material": "amorphous SiO₂/largely crystalline HfO₂ with an oxide layer of 75% Pb and 25% V", "family": "dipole layers between amorphous silica and largely crystalline hafnia", "design": {"dopant": "Pb", "codopant": "V", "share": 25}, "added_cations_1e14_per_cm2": {"Pb": 5.44, "V": 1.81}, "method": "Learned potentials made this structure. NEP89 quenched the two films, and PET-MAD relaxed them, and then, with every mass set to 25 u, melted the middle of the stack at 5000 K, held it at 3200 K for 4.5 ps, cooled it to 1400 K in 9 ps and then to 100 K, and relaxed it. r²SCAN at 500 eV (PAW, Γ point, dipole correction) then relaxed it for up to 12 steps, towards 0.12 eV/Å. Atoms tagged 0 stayed where the potentials put them, and those tagged 2 moved as one body. The undoped stacks' and crystalline oxides' values were calculated beforehand in the DFT code, with the same PAW files. A threshold shift is the vacuum step of a blank, which is the same stack with a layer of HfO₂, less this stack's.", "check_against_measurements": "This method missed its check: for six elements, differences between mean shifts were 0.32 V off, where 0.25 was allowed and predicting no change gives 0.44. That supports a large change's direction, and not its size. The other quantities are unchecked. No measured shift was compared for Pb. No measured shift was compared for V.", "limits": "There is no silicon channel, gate metal or fixed charge, and the layer was put at the interface by hand. The potentials have no explicit long-range electrostatics. PET-MAD's energies favour large dipoles more than r²SCAN's do, so it probably exaggerates differences between layers. The slab's free faces can set its gap. The melt's height is fixed by an assumed volume for each oxide, which the added thickness mostly repeats.", "note": "This is one small glass. Its step scatters from glass to glass by 0.6 to 1.2 V, depending on the layer, so only the mean of many is a prediction. A state's shares are as the DFT code divides it among the atoms, and another division would give other shares.", "zero_of_the_shifts": "The blank only adds HfO₂ to HfO₂, which should shift nothing, yet its vacuum step lies 0.26 ± 0.05 V from that of the stack with no layer, for an unknown cause. So the zero of these shifts is unsure by about that much, and those from the blank were mostly more negative than the measured ones.", "threshold_shift_of_all_cells_V": {"mean": -0.784, "standard_error": 0.07, "cells": 127, "mean_from_the_stack_with_no_layer": -0.523}, "r2SCAN": {"vacuum_step_hafnia_less_silica_eV": -0.75, "slab_gap_eV": 2.319, "highest_filled_state_shares": {"O": 0.91, "Si": 0.0, "Hf": 0.06, "Pb": 0.01, "V": 0.01}, "lowest_empty_state_shares": {"O": 0.28, "Si": 0.02, "Hf": 0.0, "Pb": 0.01, "V": 0.7}, "threshold_shift_V": -0.925, "largest_force_left_eV_per_angstrom": 0.09, "dopants": {"Pb": {"effective_coordination_number": 4.32, "oxygen_bond_angstrom": 2.431, "share_of_its_oxygens_on_Si": 0.48, "share_of_its_oxygens_on_Hf": 0.65}, "V": {"effective_coordination_number": 3.44, "oxygen_bond_angstrom": 1.711, "share_of_its_oxygens_on_Si": 0.5, "share_of_its_oxygens_on_Hf": 0.38}}, "Si_O_Si_bridges": 38, "oxygens_on_one_Si": 20, "O_O_bonds": 0}, "structure_from_the_learned_potentials": {"cell_angstrom": [10.5, 10.5, 30.0], "elements": "O O O Si O O O Si Si Si O O O O Si O O O O O O O O O O Si Si O O O Si Si O Si O O Si O O O Si Si Si O Si O O Si O O O O O O O O Si O Si O O Si Si O Si O Si Si O Si O O O Hf O O Hf O O Hf O O O Hf O O Hf Hf Hf O O Hf Hf O O O Hf Hf O O O O O O O Hf O Hf Hf Hf O O O O O O O Hf O O Hf O O Hf O Hf O O O Hf Hf O Hf O O O O O O O O Hf Hf O Pb O V O O O Pb O Pb O O O Pb Pb O Pb O V O", "tags": "1001110110101101100000101001101011100010000010100111001000101100001101112212211111121222211122112122221221111212122211112211211111112121122221211111111111111111111", "positions_angstrom": [[8.36, 7.339, 16.604], [8.244, 7.063, 5.276], [1.873, 1.411, 7.095], [9.468, 3.295, 15.157], [0.794, 4.697, 11.848], [2.365, 6.198, 10.284], [1.326, 9.439, 7.364], [7.117, 5.984, 11.119], [0.168, 3.092, 9.482], [7.905, 9.722, 8.571], [3.011, 2.156, 15.037], [9.821, 8.393, 6.554], [6.608, 7.496, 11.225], [10.263, 0.525, 16.64], [4.308, 3.884, 6.484], [8.525, 9.788, 14.965], [8.549, 5.652, 11.843], [9.495, 9.501, 8.901], [7.973, 9.884, 5.36], [5.726, 4.216, 5.761], [7.394, 2.097, 5.628], [3.8, 10.243, 7.589], [7.924, 0.144, 17.349], [7.485, 3.846, 7.677], [7.309, 5.656, 9.535], [7.238, 3.66, 6.064], [0.405, 1.994, 6.844], [1.805, 3.385, 9.388], [5.06, 0.488, 14.891], [1.698, 5.361, 7.831], [2.035, 8.444, 13.412], [2.68, 9.256, 8.212], [4.166, 3.734, 10.688], [2.481, 10.315, 11.238], [10.308, 2.566, 10.965], [7.784, 0.582, 7.69], [1.443, 4.853, 6.3], [3.001, 4.612, 5.79], [3.318, 5.2, 12.576], [8.394, 4.509, 5.286], [8.338, 4.94, 8.535], [3.43, 1.327, 7.485], [1.965, 6.646, 8.77], [0.536, 7.417, 8.827], [7.146, 9.01, 11.45], [4.382, 4.26, 8.088], [9.581, 4.351, 9.466], [0.031, 8.687, 7.957], [7.431, 8.528, 7.533], [2.537, 9.696, 9.743], [8.475, 1.988, 15.383], [3.087, 8.332, 14.683], [0.649, 3.451, 6.208], [0.347, 5.81, 5.497], [7.097, 9.764, 9.948], [4.195, 2.248, 6.397], [9.213, 5.822, 5.812], [9.158, 5.789, 7.439], [4.608, 4.339, 12.142], [9.852, 1.128, 5.964], [1.55, 7.022, 12.813], [8.746, 0.507, 15.991], [8.248, 0.815, 6.136], [3.086, 7.684, 8.151], [8.273, 8.459, 6.117], [10.147, 2.132, 8.24], [1.945, 5.794, 11.844], [3.473, 3.456, 9.271], [3.798, 1.894, 8.957], [5.051, 7.271, 17.824], [1.01, 0.353, 11.538], [5.958, 5.158, 11.896], [9.053, 1.09, 22.448], [5.129, 9.927, 23.149], [3.216, 2.466, 20.052], [3.856, 2.784, 24.347], [5.328, 6.248, 22.836], [5.315, 0.792, 18.561], [9.489, 7.99, 21.858], [9.26, 3.624, 20.124], [8.387, 1.853, 19.687], [7.759, 4.647, 19.171], [5.277, 2.832, 16.244], [2.749, 7.81, 24.093], [7.883, 3.182, 11.476], [0.961, 4.46, 22.654], [5.222, 2.714, 22.806], [7.683, 1.048, 23.985], [0.291, 6.457, 22.636], [9.48, 3.526, 13.513], [6.155, 9.907, 12.323], [1.917, 1.072, 20.481], [2.509, 4.463, 23.956], [3.31, 9.765, 24.542], [8.83, 3.841, 22.159], [7.137, 6.86, 21.795], [10.39, 2.658, 22.913], [9.612, 0.476, 18.859], [5.928, 8.196, 23.638], [6.777, 6.035, 24.334], [3.715, 4.368, 22.311], [6.243, 4.433, 22.43], [8.62, 8.846, 12.072], [8.643, 9.569, 23.947], [1.054, 8.405, 23.184], [3.679, 8.205, 20.356], [5.312, 9.594, 21.072], [7.795, 8.664, 18.079], [6.43, 0.623, 20.25], [7.904, 7.669, 23.508], [2.99, 2.938, 17.608], [9.052, 2.717, 24.466], [2.908, 9.123, 12.243], [1.378, 2.793, 24.519], [1.479, 6.219, 24.398], [1.033, 0.802, 22.978], [8.42, 7.049, 19.192], [10.461, 7.492, 19.757], [0.748, 9.244, 13.972], [6.05, 7.997, 18.968], [10.14, 9.898, 22.385], [3.782, 7.838, 22.435], [7.938, 9.853, 19.778], [4.685, 2.611, 18.635], [6.066, 0.104, 24.724], [9.126, 5.492, 17.669], [0.132, 10.201, 20.511], [0.451, 2.588, 20.919], [3.583, 7.744, 18.271], [6.663, 6.167, 19.93], [1.654, 1.816, 16.773], [1.781, 7.344, 20.664], [7.815, 4.361, 23.832], [2.809, 9.915, 20.076], [6.346, 0.986, 22.42], [10.232, 5.68, 20.718], [9.872, 8.991, 18.333], [6.576, 2.8, 24.315], [9.207, 6.094, 23.844], [3.732, 0.988, 22.471], [3.934, 6.076, 24.356], [4.091, 9.546, 15.827], [2.608, 1.184, 24.117], [5.704, 2.574, 20.452], [0.721, 8.654, 16.386], [5.495, 8.184, 16.5], [4.661, 2.212, 14.854], [0.478, 2.906, 15.543], [3.443, 1.08, 11.55], [8.913, 4.622, 15.864], [5.638, 1.259, 11.203], [2.549, 10.429, 16.606], [2.308, 4.643, 20.353], [10.143, 3.927, 18.381], [0.292, 6.544, 18.047], [4.912, 3.133, 13.221], [9.665, 0.08, 12.865], [1.619, 2.453, 12.59], [5.532, 5.76, 18.028], [7.583, 7.784, 14.584], [4.794, 6.322, 20.702], [9.23, 3.967, 11.842], [1.024, 1.271, 18.674]]}, "structure_after_r2SCAN": {"cell_angstrom": [10.5, 10.5, 30.0], "elements": "O O O Si O O O Si Si Si O O O O Si O O O O O O O O O O Si Si O O O Si Si O Si O O Si O O O Si Si Si O Si O O Si O O O O O O O O Si O Si O O Si Si O Si O Si Si O Si O O O Hf O O Hf O O Hf O O O Hf O O Hf Hf Hf O O Hf Hf O O O Hf Hf O O O O O O O Hf O Hf Hf Hf O O O O O O O Hf O O Hf O O Hf O Hf O O O Hf Hf O Hf O O O O O O O O Hf Hf O Pb O V O O O Pb O Pb O O O Pb Pb O Pb O V O", "tags": "1001110110101101100000101001101011100010000010100111001000101100001101112212211111121222211122112122221221111212122211112211211111112121122221211111111111111111111", "positions_angstrom": [[8.1, 7.51, 16.412], [8.244, 7.063, 5.276], [1.873, 1.411, 7.095], [9.094, 3.427, 15.028], [0.719, 4.746, 11.806], [2.343, 6.217, 10.289], [1.326, 9.439, 7.364], [7.047, 6.007, 11.073], [0.164, 3.096, 9.478], [7.905, 9.722, 8.571], [2.744, 2.37, 14.996], [9.821, 8.393, 6.554], [6.517, 7.518, 11.158], [9.836, 0.728, 16.544], [4.308, 3.884, 6.484], [8.316, 9.91, 14.794], [8.491, 5.732, 11.777], [9.495, 9.501, 8.901], [7.973, 9.884, 5.36], [5.726, 4.216, 5.761], [7.394, 2.097, 5.628], [3.8, 10.243, 7.589], [7.478, 0.271, 17.12], [7.485, 3.846, 7.677], [7.279, 5.672, 9.492], [7.238, 3.66, 6.064], [0.405, 1.994, 6.844], [1.8, 3.388, 9.38], [4.656, 0.576, 15.049], [1.698, 5.361, 7.831], [1.936, 8.483, 13.418], [2.68, 9.256, 8.212], [4.122, 3.731, 10.698], [2.498, 10.306, 11.242], [10.278, 2.583, 10.949], [7.784, 0.582, 7.69], [1.443, 4.853, 6.3], [3.001, 4.612, 5.79], [3.256, 5.224, 12.564], [8.394, 4.509, 5.286], [8.338, 4.94, 8.535], [3.43, 1.327, 7.485], [1.965, 6.646, 8.77], [0.536, 7.417, 8.827], [7.118, 9.007, 11.393], [4.382, 4.26, 8.088], [9.601, 4.377, 9.442], [0.031, 8.687, 7.957], [7.431, 8.528, 7.533], [2.553, 9.68, 9.748], [8.086, 2.121, 15.176], [2.867, 8.431, 14.778], [0.649, 3.451, 6.208], [0.347, 5.81, 5.497], [7.048, 9.79, 9.914], [4.195, 2.248, 6.397], [9.213, 5.822, 5.812], [9.158, 5.789, 7.439], [4.546, 4.357, 12.15], [9.852, 1.128, 5.964], [1.493, 7.039, 12.829], [8.367, 0.654, 15.817], [8.248, 0.815, 6.136], [3.086, 7.684, 8.151], [8.273, 8.459, 6.117], [10.147, 2.132, 8.24], [1.887, 5.829, 11.844], [3.468, 3.451, 9.269], [3.798, 1.894, 8.957], [4.755, 7.473, 17.63], [1.035, 0.39, 11.489], [5.896, 5.174, 11.864], [8.553, 1.258, 22.29], [4.63, 10.094, 22.99], [2.774, 2.6, 19.944], [3.356, 2.952, 24.188], [4.829, 6.415, 22.678], [4.83, 0.87, 18.427], [8.995, 8.162, 21.706], [8.8, 3.763, 19.959], [7.947, 1.996, 19.507], [7.321, 4.801, 19.008], [4.949, 2.943, 16.334], [2.249, 7.977, 23.934], [7.843, 3.286, 11.236], [0.461, 4.628, 22.495], [4.723, 2.882, 22.648], [7.183, 1.215, 23.826], [-0.208, 6.624, 22.478], [9.238, 3.639, 13.401], [6.18, 9.899, 12.338], [1.47, 1.222, 20.382], [2.009, 4.631, 23.797], [2.81, 9.932, 24.383], [8.336, 4.014, 21.987], [6.664, 7.006, 21.642], [9.891, 2.826, 22.755], [9.183, 0.621, 18.686], [5.428, 8.363, 23.479], [6.278, 6.202, 24.175], [3.215, 4.535, 22.152], [5.744, 4.6, 22.271], [8.61, 8.827, 11.941], [8.143, 9.736, 23.788], [0.555, 8.572, 23.025], [3.288, 8.401, 20.194], [4.859, 9.744, 20.93], [7.333, 8.807, 17.872], [5.994, 0.771, 20.096], [7.404, 7.836, 23.349], [2.55, 3.157, 17.524], [8.552, 2.885, 24.307], [2.873, 9.112, 12.265], [0.878, 2.961, 24.36], [0.98, 6.386, 24.239], [0.533, 0.969, 22.819], [7.961, 7.192, 18.991], [10.026, 7.667, 19.58], [0.604, 9.293, 13.826], [5.606, 8.149, 18.898], [9.64, 10.065, 22.226], [3.283, 8.005, 22.276], [7.475, 10.008, 19.565], [4.251, 2.729, 18.489], [5.567, 0.272, 24.565], [8.697, 5.647, 17.506], [-0.325, 10.35, 20.364], [-0.011, 2.757, 20.775], [3.315, 8.209, 17.812], [6.226, 6.31, 19.798], [1.234, 1.999, 16.704], [1.396, 7.551, 20.361], [7.315, 4.528, 23.673], [2.388, 10.088, 19.908], [5.846, 1.153, 22.261], [9.784, 5.878, 20.566], [9.424, 9.149, 18.172], [6.077, 2.967, 24.156], [8.708, 6.261, 23.685], [3.233, 1.155, 22.312], [3.434, 6.243, 24.197], [3.661, 9.643, 16.085], [2.108, 1.351, 23.958], [5.289, 2.727, 20.259], [0.178, 8.714, 16.202], [5.458, 8.388, 16.42], [4.394, 2.3, 14.908], [0.093, 3.069, 15.462], [3.48, 1.052, 11.564], [8.482, 4.736, 15.717], [5.663, 1.3, 11.311], [2.066, 10.638, 16.478], [1.813, 4.765, 20.135], [9.722, 4.101, 18.251], [-0.128, 6.696, 17.896], [4.811, 3.161, 13.25], [9.607, 0.102, 12.722], [1.607, 2.479, 12.523], [5.082, 5.941, 17.849], [7.156, 7.985, 14.451], [4.328, 6.492, 20.524], [9.166, 4.049, 11.732], [0.586, 1.448, 18.573]]}, "run_times": ["melt and quench of 2 cells with the learned potential PET-MAD, 64 runs (163 atoms): 3,244 to 5,828 s each on 4 vCPUs (AMD EPYC, Intel Xeon).", "r²SCAN relaxation, 127 runs (163 atoms): 108 to 819 s each on 16 vCPUs (AMD EPYC, Intel Xeon).", "HSE06 single point, 4 runs (163 atoms): 756 to 891 s each on 16 vCPUs (AMD EPYC)."]}